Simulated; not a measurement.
{"formula": "Au5GaSb", "space_group": "P4/mmm", "property": "electric field gradients and quadrupole couplings", "method": {"name": "r²SCAN", "program": "dft", "known_error": "These runs use's own PAW data, which differ from the ground state's."}, "notes": ["The gradients are for atoms at rest. Vzz is the tensor's principal value of largest size. A coupling is the size of eQVzz/h, for the isotope's tabulated quadrupole moment Q (Stone, IAEA, INDC(NDS)-0833, 2021). A site's number counts its element's sites in the structure's order.", "Spin–orbit coupling is left out, which can move the gradients at and beside Au and Sb. In our tests it moved some heavy elements' by next to nothing, and Bi's in Bi₂Se₃ by over half."], "caution": "Some of these results are doubtful; see the notes after them.", "structure": {"cell": {"a": 4.084, "c": 8.215}, "sites": [["Au", "1a", 0, 0, 0], ["Au", "4i", 0, 0.5, 0.2503], ["Ga", "1c", 0.5, 0.5, 0], ["Sb", "1b", 0, 0, 0.5]], "relaxed_in": "r²SCAN", "starting_structure": "a calculated one from the Alexandria database"}, "values": {"sites": {"Au1": {"Vzz_1e21_V_per_m2": -8.32, "asymmetry": 0.0, "Vzz_axis": "along c", "isotope": "197Au", "quadrupole_coupling_size_MHz": 110, "highest_NQR_line_MHz": 55.0}, "Au2": {"Vzz_1e21_V_per_m2": 6.45, "asymmetry": 0.38, "Vzz_axis": "along c", "isotope": "197Au", "quadrupole_coupling_size_MHz": 85.3, "highest_NQR_line_MHz": 43.7}, "Ga": {"Vzz_1e21_V_per_m2": 0.36, "asymmetry": 0.0, "isotope": "69Ga", "quadrupole_coupling_size_MHz": 1.51, "highest_NQR_line_MHz": 0.754}, "Sb": {"Vzz_1e21_V_per_m2": 10.9, "asymmetry": 0.0, "isotope": "121Sb", "quadrupole_coupling_size_MHz": 143, "highest_NQR_line_MHz": 42.8}}}, "ground_state": {"method": "r²SCAN", "program": "dft", "energy_above_hull_meV_per_atom": 109, "magnetic_order": "none"}, "notes_on_the_results": {"notes": ["By Löwdin's projections in the DFT code, Au1's d orbitals hold 9.70 electrons, and dxy + dx²−y² − (dxz + dyz)/2 − dz² is −0.03, with z along the axis of Vzz; Au2's d orbitals hold 9.70 electrons, and dxy + dx²−y² − (dxz + dyz)/2 − dz² is +0.01, with z along the axis of Vzz. These counts move charge from anions to cations, so they compare only between sites with like neighbours, and to about 0.03 electron. A positive imbalance makes Vzz more positive, but uneven p orbitals, which aren't counted, often outweigh it.", "The gradient at Au1 and Au2 is less sure than the known error says. Those of linear gold(I) were 11 to 38% too small, and those of square-planar gold(III) up to 1.9 mm/s off, most of all where the measured one is near zero.", "At Ga and Sb, a coarser mesh of k-points may change the gradient by up to a quarter, or by 0.04 × 10²¹ V/m² where it is small."]}, "run_times": {"this_property": ["r²SCAN single point with electric field gradients (7 atoms, 2,744 k-points): 76 s on 4 vCPUs (Intel Xeon).", "r²SCAN single point with electric field gradients on a coarser k-mesh as a check (7 atoms, 1,352 k-points): 44 s on 4 vCPUs (Intel Xeon).", "r²SCAN single point (7 atoms, 648 k-points): 17 s on 4 vCPUs (AMD EPYC).", "Together these used 9.1 vCPU-minutes."]}}